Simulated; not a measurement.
{"fragment": "cyclo[CCHCHCHCHCH]", "formula": "C6H5", "face": "Mo(111)", "about": "Part of a network of reactions for the thermal atomic layer deposition of Mo on itself. The slab was cut from the crystal at rev-vdW-DF2's lattice (a = 3.149 Å), and is 9.7 Å thick, with its lowest 50% of atoms held. In rev-vdW-DF2 its surface energy is 8% above that of the lowest face that was tried, (110). In rev-vdW-DF2's tests of this slab with Cl, CO and an adatom, a finer k-mesh than the energies' moved an energy of adsorption by up to 0.03 eV (1.5%), a wider cell (where the site was the same) by 0.010 eV (0.6%), and more held layers by 0.06 eV (3.7%), where the percentages are of those energies' mean size.", "method": "Plane-wave PAW DFT. rev-vdW-DF2 made the structures and vibrations, from starts that learned potentials proposed, and r²SCAN+rVV10, optB88-vdW and RPBE are single points on those structures. optB88-vdW is close kin to rev-vdW-DF2, so their agreement shows little, and RPBE has no dispersion, so it binds large fragments too weakly. A star marks what is adsorbed. Each fragment is alone in its cell on a clean face, where a film that grows is crowded and rough. Energies are electronic, with no zero-point energy unless they say so. The slab is Mo84, with its lowest 42 atoms held, in a cell of 1.20 nm² by 25 Å, with a dipole correction. Its k-mesh is 2×2 shifted for structures and 3×3 shifted for energies, which are extrapolated from a Gaussian smearing of 0.2 eV. Each energy had a search for lower electronic states. rev-vdW-DF2's also tested for a magnet, and the other methods have spin only where it found one. Free molecules and solids were relaxed in rev-vdW-DF2 too, in cells and meshes of their own, and each method has one cutoff for them and the slab. Atoms count as bonded within 1.22 times the sum of their covalent radii plus 0.1 Å, and hollows of different stacking aren't told apart. Wavenumbers are with the slab held still, so by the reduced mass the stretch of a bond to one of its atoms is too low, by up to about half where that atom is much the lighter.", "search": "The learned potential PET-MAD relaxed 112 starts, which were made by docking it at random sites. It then tried 96 changes to the lowest. Another learned potential relaxed 144 more starts. DFT relaxed 5 of the proposed structures.", "known_errors": ["Against 9 binding energies of H, O and small molecules on Ru, Rh and Ir, derived from measurements, the mean absolute error was 0.33 eV (29% of the mean size) in rev-vdW-DF2, 0.49 (43%) in r²SCAN+rVV10, 0.33 (29%) in optB88-vdW and 0.29 (25%) in RPBE. In rev-vdW-DF2, all of them were too strong. RPBE's error is mostly that of NH₃ and two alkanes, which it binds too weakly or not at all. In rev-vdW-DF2, 7 differences between them of over 0.2 eV (0.61 on average) were 25% off, and 100% had the right sign. So rev-vdW-DF2 missed our pass mark (0.2 eV and 25%, with differences under 50% off and 85% right in sign). Trends between faces are barely tested. No measured case had a halogen, a precursor or a large ligand, or was on Mo or a compound.", "A random 75 early fragments were searched again, about three times as hard and from another seed. In rev-vdW-DF2 that found a state over 0.1 eV lower (3% of a mean formation energy) in 6 of them, by at most 0.8 eV. The larger ones among them had had about 50 to 65 starts on PET-MAD, where later ones have 112."], "first_starts_that_became_something_else_on_PET-MAD": {"cyclo[CCHCCHCHCH]* + H*": 4, "cyclo[CCCHCHCHCH]* + H*": 2, "cyclo[CCHCHCCHCH]* + H*": 1}, "formation_energy_eV": {"reaction": "6 CH4(g) → cyclo[CCHCHCHCHCH]* + 9.5 H2(g)", "rev-vdW-DF2": 5.03, "r²SCAN+rVV10": 5.66, "optB88-vdW": 5.19, "RPBE": 7.22, "range": "2.19 eV, 38% of their mean size (0.63 eV without RPBE)", "signs": "agree"}, "in_rev-vdW-DF2": {"bonded": "C to 2 Mo (×4); C to 1 Mo (×2)", "bonds_to_the_slab_Å": {"C1–Mo(s)": [2.13, 2.45], "C2–Mo(s)": [2.35], "C4–Mo(s)": [2.2, 2.54], "C6–Mo(s)": [2.4, 2.56], "C8–Mo(s)": [2.19], "C10–Mo(s)": [2.4, 2.61]}, "own_bonds_Å": {"C1–C2": 1.51, "C2–C4": 1.5, "C4–C6": 1.49, "C6–C8": 1.45, "C1–C10": 1.46, "C8–C10": 1.44}, "bader_charge_e": -1.55, "bader_charges_e": {"C1": -0.5, "C2": -0.27, "C4": -0.3, "C6": -0.22, "C8": -0.19, "C10": -0.21}, "work_function_eV": {"clean": 4.27, "with_it": 3.91}, "d_band_centre_of_the_bonded_atoms_when_clean_eV": -0.14, "largest_move_of_a_slab_atom_Å": 0.13, "wavenumbers_cm-1": "157 166 192 210 275 291 347 412 505 567 571 669 692 746 792 814 853 917 931 939 1038 1084 1140 1168 1239 1277 1334 1335 2849 2930 3012 3025 3071", "poses_and_their_eV_above_it_on_the_structures_mesh": [["C to 2 Mo (×3); C to 1 Mo (×2)", -0.01], ["C to 2 Mo (×4); C to 1 Mo (×2)", 0.0], ["C to 3 Mo (×2); C to 2 Mo (×2); C to 1 Mo (×2); H to 1 Mo", 0.27], ["C to 3 Mo; C to 1 Mo (×3); C to 2 Mo; C to 4 Mo", 0.34], ["C to 3 Mo; C to 2 Mo (×4); C to 1 Mo; H to 1 Mo", 0.43]], "structure_Å": "C1 0.00 0.00 1.03; C2 -0.97 -1.12 1.33; H3 -0.56 -1.78 2.11; C4 -2.39 -0.72 1.56; H5 -2.96 -1.37 2.27; C6 -2.66 0.72 1.79; H7 -3.63 0.96 2.25; C8 -1.56 1.57 2.20; H9 -1.73 2.40 2.89; C10 -0.24 1.26 1.72; H11 0.59 1.85 2.11; Mo(s) 0.78 1.59 -0.66; Mo(s) 1.68 -0.84 0.04; Mo(s) -2.53 -2.28 0.02; Mo(s) -3.41 0.16 -0.59; Mo(s) -1.76 2.17 0.10"}, "run_times": ["a search for a fragment's poses with the learned potential PET-MAD (95 atoms): 618 s on 16 vCPUs (AMD EPYC).", "relaxations with a learned potential, and not DFT (95 atoms): 29 s on one shared H100.", "rev-vdW-DF2 relaxation of a slab, 6 runs (84 to 95 atoms): 71 to 214 s each on 16 vCPUs (AMD EPYC, Intel Xeon).", "rev-vdW-DF2 single point on a slab, with a search for lower electronic states, 4 runs (84 to 95 atoms): 55 to 929 s each on 16 vCPUs (AMD EPYC, Intel Xeon).", "r²SCAN+rVV10 single point on a slab, with a search for lower electronic states, 2 runs (84 to 95 atoms): 183 to 299 s each on 16 vCPUs (AMD EPYC, Intel Xeon).", "optB88-vdW single point on a slab, with a search for lower electronic states, 2 runs (84 to 95 atoms): 81 to 139 s each on 16 vCPUs (AMD EPYC, Intel Xeon).", "RPBE single point on a slab, with a search for lower electronic states, 2 runs (84 to 95 atoms): 92 to 168 s each on 16 vCPUs (AMD EPYC, Intel Xeon).", "rev-vdW-DF2 force constants of an adsorbate by finite differences in the DFT code, 2 runs (95 atoms): 1,122 to 2,691 s each on 16 vCPUs (Intel Xeon)."]}